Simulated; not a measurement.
{"formula": "MgSiP2", "space_group": "I-42d", "property": "point defect", "of": {"defect": "Li on Mg's site"}, "method": {"name": "r²SCAN supercell at one k-point, searched from several starting structures in PBEsol, corrected for its size, and set against HSE06's band edges", "program": "VASP 6.6.1, with our DFT code for the band edges and the permittivity, and pydefect 0.10.1 for the correction", "known_error": "Twenty-four acceptors' levels were 0.26 eV from measured ones on average, and mostly too deep, and localised holes were up to 0.8 eV too deep; formation energies were 0.5 eV off for Schottky and Frenkel pairs, nearly all in halides, and a like calculation of neutral oxygen vacancies was 0.8 eV off."}, "notes": ["Charges from +3 to −1 were calculated, in a supercell of 48 atoms whose images lie 10.4 Å apart. There, at one mean-value k-point, away from Γ, VASP relaxed 14 defect structures with PBEsol, and then, with r²SCAN, the best at each charge that the defect held. A relaxation stops, often at its first step in the second functional, once it is predicted to gain under 4 meV more in the first or 8 meV in the second, and that gain is counted. One that runs out of steps may have up to 50 meV left. The size correction (after Kumagai and Oba) uses a static permittivity of 10.0 to 10.4 by axis.", "Only the nearest neighbours are listed, so longer bonds may be left out.", "The remaining notes are on the crystal's structure and ground state.", "The gap in r²SCAN is typically 20 to 30% too narrow, by our tests."], "caution": "Some of these results are doubtful; see the notes after them.", "structure": {"cell": {"a": 5.722, "c": 10.192}, "sites": [["Mg", "4a", 0, 0, 0], ["Si", "4b", 0, 0, 0.5], ["P", "8d", 0.2927, 0.25, 0.125]], "relaxed_in": "r²SCAN", "starting_structure": "a calculated one from the Open Quantum Materials Database"}, "values": {"host_band_gap_eV": 2.0, "stable_charges": [0, -1], "further_charges_may_be_stable": true, "transition_levels": [{"charges": "0/-1", "above_valence_band_eV": 0.46, "below_conduction_band_eV": 1.54, "kind": "hole localised at the defect"}], "formation_energy_with_fermi_level_at_valence_band_top_eV": {"+1": 1.75, "0": 1.19, "-1": 1.65}, "formation_energy_with_fermi_level_in_mid_gap_eV": 0.65, "growth_for_these_energies": {"favours_the_defect": "most", "chemical_potentials_from_elements_at_0_K_eV": {"Li": -1.27, "Mg": -1.51}, "in_equilibrium_with": ["solid SiP from the Materials Project", "solid Li₂SiP₂ from OQMD", "solid Li₃Si₃P₇ from OQMD"]}, "unpaired_electrons": {"0": 1, "-1": 0}}, "ground_state": {"method": "r²SCAN", "program": "our DFT code", "energy_above_hull_meV_per_atom": 0, "magnetic_order": "none"}, "notes_on_the_results": {"notes": ["Aligned by the mean electrostatic potential, HSE06's valence-band top lies 0.31 eV below r²SCAN's, and its conduction-band bottom 0.06 eV above r²SCAN's, whose gap is 1.62 eV with the supercell's settings. Unless it is said below, a deep level stays put while those edges move, so its depth changes by that edge's shift.", "At the level (0/−1) the hole is localised on a single P (one with 1 Li, 1 Mg and 2 Si neighbours). Its energy is taken from the orbital that it empties, in the distorted cell with that orbital filled, since r²SCAN would spread it out, and moves with the valence-band top from r²SCAN to HSE06. In our tests holes that spread this far over their neighbours came out 0.2 to 0.3 eV too deep in a cell of the usual size. It isn't known whether the defect can turn positive, since no starting structure put a second hole into the first one's distortion.", "At a charge of −1, it has 4 P at 2.49 Å, where Mg had 4 P at 2.54 Å. At a charge of 0 the defect has the localised hole. 42% of its orbital is on one P, with 25% in all on three more P nearby. The first P's 2 bonds to Si, of 2.24 Å, lengthen by 0.03 Å, its bond to Li, of 2.48 Å, lengthens by 0.21 Å, and its bond to Mg, of 2.53 Å, lengthens by 0.04 Å.", "At a charge of +1 it or the atoms near it can rearrange, but the best such structure that was found misses being stable by 0.56 eV where it comes nearest: it has 4 P at 2.35 to 2.48 Å, where Mg had 4 P at 2.54 Å, and lies 0.5 Å off the site, and one P atom has moved 1.2 Å off its site.", "The following capture's numbers are only for information, and aren't settled, since the carrier is loosely trapped, and in GaN such a one's emission came out 0.8 eV too low. At a charge of 0 the defect can capture an electron from the conduction-band bottom, which frees 1.54 eV. The atoms then move, by 1.2 amu^½ Å in mass-weighted distance, and give 0.24 eV to phonons, so the emission peaks at 1.30 eV. Of that relaxation, 0.07 eV is the correction for the cell's size, mostly for the ions' polarisation beyond it. The motion and its forces are only those within the cell. By the forces that set off that motion, the phonons' mean energy is 42 meV, and so the Huang–Rhys factor is 5.6. That makes the band 0.24 eV wide at half its height in the cold, and 0.29 eV at 300 K. The two states' parabolas cross 1.8 eV up, which is the classical barrier to capture without light. Any error in HSE06's gap passes into these energies.", "With the Fermi level less than 0.35 eV below the conduction-band bottom its energy is below zero, so it would form until it had pushed the Fermi level back."]}, "run_times": {"this_property": ["Our DFT code, r²SCAN single point (8 atoms, 75 k-points): 5 s on 4 vCPUs (AMD EPYC).", "Our DFT code, HSE06 single point with band energies (8 atoms, 75 k-points, bands at 4 k-points): 31 s on 16 vCPUs (AMD EPYC).", "Our DFT code, r²SCAN single point with band energies (8 atoms, 5×5×5 k-mesh, bands at 4 k-points): 7 s on 4 vCPUs (AMD EPYC).", "Our DFT code, r²SCAN DFPT Γ-point phonons, permittivity and Born charges with their ground state (8 atoms, 5×5×5 k-mesh, 5×5×5 k-mesh for the density and further k-points of its own for the field's response): 1.8 min on 4 vCPUs (Intel Xeon).", "pydefect, finite-size charge corrections, 19 runs: 2 to 3 s each on 4 vCPUs (AMD EPYC), summing to 40 s.", "Its runs, timed or not, include those on the perfect crystal, and any on an element, but not those behind its hull of competing phases."]}}